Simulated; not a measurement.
{"formula": "Sr2InNbO6", "space_group": "C2/m", "property": "band gap under pressure", "method": {"name": "r²SCAN, from cells of slightly less and more volume with the shape and atoms relaxed, at 0 K", "program": "dft", "known_error": "In our tests of r²SCAN on nine mostly stiff crystals without moments, the gap's dE/d ln V was on average 1.0 eV from the measured one and its dE/dP 7 meV per GPa, though a soft crystal's error per GPa can be many times that."}, "notes": ["The remaining notes are on the crystal's structure and ground state.", "In a wide-gap oxide of Ti, V, Nb, Ta, Mo or W, the gap in r²SCAN is typically 0 to 15% below the measured edge of absorption, by our tests."], "values": {"gap_slope_with_pressure_meV_per_GPa": 36.2, "gap_slope_with_log_volume_eV": -5.74, "least_direct_gap_slope_with_log_volume_eV": -5.74, "hydrostatic_bulk_modulus_GPa": 158}, "structure": {"cell": {"a": 9.924, "b": 5.746, "c": 5.786, "beta": 125.39}, "sites": [["Sr", "4i", 0.2496, 0, 0.7409], ["In", "2a", 0, 0, 0], ["Nb", "2d", 0, 0.5, 0.5], ["O", "4i", 0.261, 0, 0.1843], ["O", "8j", 0.0418, 0.2584, 0.303]], "relaxed_in": "r²SCAN", "starting_structure": "a calculated one from the Alexandria database"}, "ground_state": {"method": "r²SCAN", "program": "dft", "energy_above_hull_meV_per_atom": 0, "band_gap_eV": 4.13, "magnetic_order": "none"}, "notes_on_the_results": {"notes": ["With 2% less and more volume (steps of 0.02 in ln V), and the shape and atoms relaxed, the pressure changes by +3.31 and −3.02 GPa, which is a bulk modulus of 158 GPa. Each 1% of volume changes a by 0.34%, b by 0.37% and c by 0.26%, and the angles too.", "The r²SCAN gap changes by +113 meV when squeezed and by −116 meV when stretched, so dE/d ln V is −5.74 eV and dE/dP is 36.2 meV per GPa.", "The gap stays direct, so the least direct gap has nearly the same slope."]}, "run_times": {"this_property": ["r²SCAN relaxation in a fixed cell, 7 runs (10 atoms, 300 k-points): from 9 s (2 steps) to 14 s (4 steps) on 16 vCPUs, summing to 77 s.", "r²SCAN single point with band energies, 3 runs (10 atoms, 4×4×4 k-mesh, bands at 73 k-points): 13 to 16 s each on 4 vCPUs (AMD EPYC), summing to 44 s.", "Together these used 23 vCPU-minutes."]}}